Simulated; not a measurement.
{"formula": "UAl3", "space_group": "Pm-3m", "property": "relaxed structure and ground state", "method": {"name": "r²SCAN0", "program": "dft", "in_general": "The crystal is relaxed with density functional theory in a plane-wave PAW code, using r²SCAN0, a hybrid of r²SCAN with a quarter of exact exchange, with spin. DFT starts from a learned potential's guess (PET-MAD or PET-OMat) where that lies near the starting structure, and from the starting structure too where the guess goes far. A few collinear magnetic orders are tried wherever a moment survives, and the relaxation keeps the starting symmetry unless such an order lowers it. All this is at 0 K, for perfectly ordered crystals, without zero-point energy, spin–orbit coupling, a Hubbard U or long-range dispersion forces. Here r²SCAN relaxes each crystal first and searches its magnetic orders. r²SCAN0 then relaxes it again on a coarser k-mesh, and its energy is corrected to the usual mesh by the change that r²SCAN shows between the two. In HSE06, where we tested it, that leaves an error of about 2 meV per atom in an insulator, and up to 20 in a metal. Where both functionals give a crystal no moments and a gap of over 0.15 eV, and r²SCAN shows that the coarser mesh displaces its structure, that is corrected in the same way.", "caveats": ["Elemental U has several states of the f electrons in r²SCAN0, and we haven't checked that the lowest is found. So a formation energy is less sure than usual.", "The moments on uranium are the spins alone, without the orbital moment, which opposes the spin and is usually as large or larger. The real moments on uranium, and their order, may be quite different, and in many such metals they vanish."]}, "notes": ["The moments on uranium are the spins alone, without the orbital moment, which opposes the spin and is usually as large or larger. The real moments on uranium, and their order, may be quite different, and in many such metals they vanish.", "Uranium has no stable isotope, so this crystal is radioactive.", "r²SCAN0 began from r²SCAN's result, and ran on a coarser k-mesh. Its energy is corrected to the usual mesh by the change that r²SCAN shows between the two, which in a metal leaves it uncertain by 5 to 20 meV per atom.", "Elemental U has several states of the f electrons in r²SCAN0, and we haven't checked that the lowest is found. So a formation energy is less sure than usual."], "values": {"volume_Å3_per_atom": 19.71, "density_g_per_cm3": 6.72, "formation_energy_eV_per_atom": -0.652, "band_gap_eV": 0.0, "magnetic_order": "antiferromagnetic", "net_spin_moment_μB_per_formula_unit": 0.0, "largest_atomic_spin_moment_μB": 2.49}, "structure": {"cell": {"a": 4.288}, "sites": [["U", "1a", 0, 0, 0], ["Al", "3c", 0, 0.5, 0.5]], "relaxed_in": "r²SCAN0", "starting_structure": "a calculated one from the Materials Project", "before_relaxation": {"space_group": "Pm-3m", "cell": {"a": 4.28}, "sites": [["U", "1a", 0, 0, 0], ["Al", "3c", 0, 0.5, 0.5]]}}, "notes_on_the_results": {"notes": ["Relaxed UAl₃: space group Pm-3m, 4 atoms in the primitive cell, 19.71 Å³ per atom, 6.72 g/cm³", "Neighbours: U has 12 Al at 3.03 Å [cuboctahedron]. Al has 4 U at 3.03 Å and 8 Al at 3.03 Å [cuboctahedron].", "Formation energy: −0.652 eV per atom, from α-U (space group Cmcm) and fcc Al (space group Fm-3m).", "Magnetism: antiferromagnetic, with no net moment. Spins are opposed in all of the U–U pairs at 4.29 Å and in none at 6.06 Å. The spins form alternating (111) layers, 2.5 Å apart. The moments within atomic spheres, whose radii are about 0.4 of each atom's shortest bond and so grow with it, are U ±2.49 μB. r²SCAN searched the magnetic orders from five collinear starts, and its best with opposed spins was then relaxed in r²SCAN0, as were parallel spins. In r²SCAN0 it lies 107 meV per U below them, give or take 80 on these k-meshes. In r²SCAN itself, the best order with opposed spins lies 150 meV per U below parallel spins.", "r²SCAN had relaxed the crystal to 19.71 Å³ per atom.", "Band gap (r²SCAN0): none, so it is a metal."]}, "run_times": {"this_calculation": ["r²SCAN single point, 12 runs: from 3 s (4 atoms, 500 k-points, light settings) to 44 s (8 atoms, 8×8×8 k-mesh, spin-polarised) on 4 vCPUs, summing to 3.0 min.", "r²SCAN relaxation (4 atoms, 500 k-points, spin-polarised, 5 steps): 29 s on 4 vCPUs (Intel Xeon).", "r²SCAN relaxation (4 atoms, 2,916 k-points, spin-polarised, 4 steps): 19 s on 16 vCPUs (Intel Xeon).", "r²SCAN0 single point, 4 runs (spin-polarised): from 33 s (4 atoms, 250 k-points) to 69 s (8 atoms, 5×5×5 k-mesh) on 16 vCPUs, summing to 3.3 min.", "PBEsol+U single point, 5 runs (spin-polarised): from 3 s (4 atoms, 32 k-points) to 9 s (8 atoms, 16 k-points) on 4 vCPUs (Intel Xeon), summing to 28 s.", "PBEsol+U search for the lowest filling of the orbitals, 2 runs (spin-polarised, light settings): 5 s (8 atoms, 16 k-points) and 16 s (4 atoms, 32 k-points) on 4 vCPUs (Intel Xeon).", "r²SCAN0 relaxation, 2 runs (spin-polarised): 93 s (8 atoms, 5×5×5 k-mesh, 2 steps) and 2.0 min (4 atoms, 250 k-points, 4 steps) on 16 vCPUs (AMD EPYC).", "Together these used 2.2 vCPU-hours."]}}